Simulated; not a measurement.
{"formula": "YZrCo6B4", "space_group": "Pmmm", "property": "magnetic ground state among collinear orders", "method": {"name": "r²SCAN", "program": "dft", "known_error": "On metals of V to Ni other than oxides and halides in our tests, it told rightly whether a magnet has a net moment or is an antiferromagnet in 82 of 96, made strong magnets' net moments 14% too large on average, and gave moments to 13 of 22 that have no magnetic order. Its competing phases and elements may have used any of our builds. Put on one zero, their energies agreed within 0.13 meV per atom in nine of ten, but about one magnetic run in fifty ended in another state."}, "notes": ["The moments are spins alone, and a site's is that within a sphere whose radius is about 0.4 of its atom's shortest bond.", "A label such as Co1 counts that element's sites, in the structure's order.", "The polarisation is averaged over about 0.1 eV.", "Moments that are too large can reverse the polarisation's sign, as they do in iron.", "r²SCAN puts the magnetic metals Cr, Fe and Co too low in energy beside many of their compounds, so one that has been made can seem unstable, most of all where that element is among its competing phases.", "In our tests r²SCAN made most magnetic metals' net moments too large, a few by over half. A weak moment can be several times too large, and even a large one may not be real."], "caution": "Some of these results are doubtful; see the notes after them.", "values": {"magnetic_order": "ferrimagnetic", "kind_of_order_is_decided_in_this_method": false, "net_moment_μB_per_formula_unit": 0.27, "magnetisation_T": 0.025, "site_moments_μB": {"Zr": 0.13, "Co1": 0.6, "Co2": -0.59, "Co3": [0.6, -0.6]}, "spin_polarisation_at_fermi_level_percent": 15, "list_of_orders": [{"order": "the ground state's order (spins opposed in half of the Co1–Co3 pairs at 2.45 Å, all of the Co3–Co3 pairs at 2.46 Å, none at 4.21 Å and all of the Co1–Co2 pairs at 4.97 Å)", "energy_meV_per_magnetic_atom": -2.8}, {"order": "spins opposed in half of the Co1–Co3 pairs at 2.45 Å, none of the Co3–Co3 pairs at 2.46 Å, none at 4.21 Å and half of the Co1–Co2 pairs at 4.97 Å", "energy_meV_per_magnetic_atom": -2.0}, {"order": "spins opposed in half of the Co1–Co3 pairs at 2.45 Å, all of the Co3–Co3 pairs at 2.46 Å, all at 4.21 Å and all of the Co1–Co2 pairs at 4.97 Å", "energy_meV_per_magnetic_atom": -1.9}, {"order": "spins opposed in all of the Co1–Co3 pairs at 2.45 Å, none of the Co3–Co3 pairs at 2.46 Å, none at 4.21 Å and none of the Co1–Co2 pairs at 4.97 Å", "energy_meV_per_magnetic_atom": 0}]}, "structure": {"cell": {"a": 2.936, "b": 4.972, "c": 8.617}, "sites": [["Y", "1a", 0, 0, 0], ["Zr", "1g", 0, 0.5, 0.5], ["Co", "1d", 0.5, 0, 0.5], ["Co", "1f", 0.5, 0.5, 0], ["Co", "4v", 0.5, 0.2531, 0.2553], ["B", "2q", 0, 0, 0.335], ["B", "2r", 0, 0.5, 0.1685]], "relaxed_in": "r²SCAN", "starting_structure": "a calculated one, made by putting other elements into a structure from the Materials Project or the Crystallography Open Database and relaxing it with the learned potential PET-OMat"}, "ground_state": {"method": "r²SCAN", "program": "dft", "energy_above_hull_meV_per_atom": 44}, "notes_on_the_results": {"notes": ["By their coarse meshes of k-points, the list's energies can be several meV off.", "The magnetic order is undecided, since the lowest states are too close to rank with confidence. One of them has a net moment of 0.9 μB per formula unit, and the values are for another. Spins are opposed in half of the Co1–Co3 pairs at 2.46 Å and in all of the Co3–Co3 pairs at 2.46 Å.", "This is the lowest state found from 21 collinear starts. The list's distances and energies, per Co, are from rougher runs with fewer k-points, on the structure relaxed from parallel spins. With the two compared states relaxed and with the full k-points, this state lies 3.0 meV per Co below the state that parallel spins led to. Some spins of a parallel start turned over by themselves, so there is no relaxed parallel state to compare with. The list leaves out further states, from −0.3 up."]}}